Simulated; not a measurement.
{"formula": "SrVTeO6", "space_group": "P-31c", "property": "refractive index and optical absorption", "method": {"name": "r²SCAN by independent particles, moved to HSE06's gap, without excitons, local fields, phonons or spin–orbit coupling", "program": "dft", "known_error": "We have no test on magnets, and in our tests on 54 other crystals with direct gaps over 1.2 eV, it missed the refractive index measured below the gap by 3% on average."}, "notes": ["The onsets share the error of HSE06's gap. In our tests on seven magnetic oxides of Ti or V, HSE06's gap was 0.9 to 2.2 eV wider than the measured one.", "The remaining notes are on the crystal's structure and ground state.", "r²SCAN can choose the wrong magnetic order, or give one to a crystal that really has none."], "caution": "Some of these results are doubtful; see the notes after them.", "structure": {"cell": {"a": 5.165, "c": 10.699}, "sites": [["Sr", "2b", 0, 0, 0], ["V", "2c", "1/3", "2/3", 0.25], ["Te", "2d", "2/3", "1/3", 0.25], ["O", "12i", 0.0004, 0.3881, 0.6487]], "relaxed_in": "r²SCAN", "starting_structure": "a calculated one from the Alexandria database"}, "values": {"refractive_index_at_long_wavelengths": 1.92, "electronic_permittivity": 3.67, "refractive_index_at_589_nm": 1.97, "refractive_index_at_589_nm_by_polarisation": {"across c": 2.02, "along c": 1.86}, "birefringence_at_long_wavelengths": 0.132, "birefringence_at_589_nm": 0.165, "abbe_number": 21, "onset_of_direct_absorption_at_1_per_μm_eV": 3.06, "onset_above_band_gap_eV": 0.01, "onset_of_direct_absorption_at_10_per_μm_eV": 4.51, "direct_absorption_at_589_nm_per_μm": 0, "efficiency_of_an_ideal_solar_cell_0.5_μm_thick_by_direct_absorption_percent": 3.3}, "ground_state": {"method": "r²SCAN", "program": "dft", "energy_above_hull_meV_per_atom": 22, "magnetic_order": "antiferromagnetic"}, "notes_on_the_results": {"notes": ["Every transition is moved up by 2.15 eV, which makes the least direct gap 3.06 eV, as in HSE06. That is also its band gap, to within 0.02 eV.", "The transition across r²SCAN's least direct gap is forbidden or nearly so: its Kane energy 2|p|²/m is under 0.01 eV. No transition at that point up to 3.0 eV higher has a mean Kane energy of 1 eV.", "Some polarisation reaches 1 per μm at 3.06 eV, and at 3.18 eV all of them do, a spread of 0.12 eV. By axis, it is first reached at 3.06 eV across c and 3.14 eV along c.", "Up to 10 eV, the mean ε₂, smoothed by 0.1 eV, has 6 peaks, of which the lowest in energy and the most prominent are 0.75 at 3.3 eV, 1.1 at 4.6 eV, 3.4 at 6.2 eV and 5.1 at 8.7 eV.", "Sunlight (AM1.5G) offers 1.6 mA/cm² above the band gap of 3.05 eV, of which a film 500 nm thick on a mirror, with no reflection at its front, absorbs 1.3. With only the radiative loss of a perfect absorber with that gap, a film's efficiency would be 3.3%. That is as uncertain as the absorption near the edge.", "The shift exceeds the gap that it corrects, so the strength of the absorption near the edge is uncertain. Where that absorption is strong, the index is uncertain too, even at long wavelengths. In a magnet one shift for all transitions is crude, and those within an ion's own shell, which colour many such crystals, are missing. Its magnetic order, with its orbitals, has less symmetry than the given structure, and so adds to any difference between polarisations. Domains, or warmth, would average that part out. If p, d or f levels of Te form a band edge, spin–orbit coupling mixes them, which can brighten a weak or forbidden transition, though not one that parity forbids, and can shrink the spread between polarisations.", "The order of its spins splits polarisations that the given structure makes alike, so the spread of the onsets is unsure, and the birefringence may owe something to that order.", "The remaining notes are on the crystal's structure and ground state.", "Without a U, the gap in r²SCAN of a compound with moments on an open d shell can be several times too narrow."]}, "run_times": {"this_property": ["HSE06 single point with band energies (36 atoms, 16 k-points, bands at 4 k-points, spin-polarised): 2.0 min on 16 vCPUs (AMD EPYC).", "r²SCAN single point with independent-particle optics (36 atoms, 128 k-points, 297 bands, k·p interpolation between the k-points, spin-polarised): 3.4 min on 16 vCPUs (AMD EPYC).", "r²SCAN single point with independent-particle optics (36 atoms, 128 k-points, 1 k-point for the optics, 86 empty bands, spin-polarised): 89 s on 16 vCPUs (AMD EPYC).", "Together these used 1.8 vCPU-hours."]}}